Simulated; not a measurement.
{"formula": "CaCuAs2O7", "space_group": "P2_1/c", "property": "infrared spectrum", "method": {"name": "r²SCAN, from the harmonic vibrations at Γ and the Born charges, with those charges from Berry phases, and with the electronic permittivity in HSE06", "program": "dft", "known_error": "In our tests of r²SCAN on 200 measured infrared and Raman lines of 41 crystals, half of the frequencies were within 1.6% and nine in ten within 7%, soft ones worst, but no intensity was compared with a measurement; none of those tests was on a magnet."}, "notes": ["In our tests HSE06's electronic permittivity was 5% below the measured one in MnO, and 7 to 25% below PBEsol+U's in four oxides.", "By symmetry, the optical modes are 33Ag + 33Bg, seen in Raman spectra alone; and 32Au + 31Bu, seen in infrared spectra alone.", "Only a few kinds of bond are examined in naming a mode's motion, so it may also stretch others.", "The lines are at their harmonic, transverse frequencies. Stability away from Γ wasn't calculated. Intensities are areas, averaged over directions and for a mole of the formula as it's written. A relative one has the largest as 100, and is null where symmetry forbids the line. Brackets give the direction of the field that is absorbed. Only the main shares of the kinetic energy are given.", "The remaining notes are on the crystal's structure and ground state.", "r²SCAN can choose the wrong magnetic order, or give one to a crystal that really has none."], "caution": "The crystal's structure or ground state is in some doubt; see the notes after the results.", "values": {"infrared_active_lines": 63, "strongest_line_cm-1": 825, "its_intensity_km_per_mol": 1320, "total_intensity_km_per_mol": 6325, "highest_polar_longitudinal_frequency_cm-1": 942, "lines": [{"frequency_cm-1": 68, "symmetry": "Ag", "relative_intensity": null, "raman_active": true, "kinetic_energy": "As 48%, O 32%, Ca 16%", "motion": "shifts As₂O₇ groups"}, {"frequency_cm-1": 76, "symmetry": "Bg", "relative_intensity": null, "raman_active": true, "kinetic_energy": "O 43%, As 31%, Cu 16%"}, {"frequency_cm-1": 80, "symmetry": "Au (∥ b)", "relative_intensity": 0, "raman_active": false, "kinetic_energy": "As 52%, O 26%, Ca 17%", "motion": "shifts As₂O₇ groups"}, {"frequency_cm-1": 94, "symmetry": "Bg", "relative_intensity": null, "raman_active": true, "kinetic_energy": "As 46%, O 24%, Ca 17%", "motion": "shifts As₂O₇ groups"}, {"frequency_cm-1": 95, "symmetry": "Ag", "relative_intensity": null, "raman_active": true, "kinetic_energy": "O 46%, Cu 37%, As 16%"}, {"frequency_cm-1": 98, "symmetry": "Bu (⊥ b)", "relative_intensity": 0, "raman_active": false, "kinetic_energy": "O 64%, As 22%"}, {"frequency_cm-1": 100, "symmetry": "Au (∥ b)", "relative_intensity": 0, "raman_active": false, "kinetic_energy": "O 50%, As 34%"}, {"frequency_cm-1": 102, "symmetry": "Ag", "relative_intensity": null, "raman_active": true, "kinetic_energy": "As 40%, O 38%, Cu 17%"}, {"frequency_cm-1": 112, "symmetry": "Ag", "relative_intensity": null, "raman_active": true, "kinetic_energy": "O 66%"}, {"frequency_cm-1": 114, "symmetry": "Au (∥ b)", "relative_intensity": 0, "raman_active": false, "kinetic_energy": "Cu 58%, O 31%"}, {"frequency_cm-1": 115, "symmetry": "Bu (⊥ b)", "relative_intensity": 1, "raman_active": false, "kinetic_energy": "Cu 38%, O 36%"}, {"frequency_cm-1": 118, "symmetry": "Ag", "relative_intensity": null, "raman_active": true, "kinetic_energy": "Cu 36%, O 33%, As 30%"}, {"frequency_cm-1": 122, "symmetry": "Au (∥ b)", "relative_intensity": 0, "raman_active": false, "kinetic_energy": "O 35%, Cu 35%, As 29%"}, {"frequency_cm-1": 122, "symmetry": "Bg", "relative_intensity": null, "raman_active": true, "kinetic_energy": "O 36%, As 23%, Cu 22%"}, {"frequency_cm-1": 127, "symmetry": "Bg", "relative_intensity": null, "raman_active": true, "kinetic_energy": "Cu 35%, Ca 26%, As 25%"}, {"frequency_cm-1": 131, "symmetry": "Bu (⊥ b)", "relative_intensity": 1, "raman_active": false, "kinetic_energy": "As 40%, O 38%"}, {"frequency_cm-1": 132, "symmetry": "Bg", "relative_intensity": null, "raman_active": true, "kinetic_energy": "O 33%, As 30%, Cu 30%"}, {"frequency_cm-1": 135, "symmetry": "Ag", "relative_intensity": null, "raman_active": true, "kinetic_energy": "Ca 57%, As 23%"}, {"frequency_cm-1": 145, "symmetry": "Bg", "relative_intensity": null, "raman_active": true, "kinetic_energy": "O 45%, Cu 25%, As 15%"}, {"frequency_cm-1": 145, "symmetry": "Au (∥ b)", "relative_intensity": 0, "raman_active": false, "kinetic_energy": "Ca 52%, O 21%"}, {"frequency_cm-1": 145, "symmetry": "Bu (⊥ b)", "relative_intensity": 4, "raman_active": false, "kinetic_energy": "Ca 33%, Cu 31%, O 26%"}, {"frequency_cm-1": 147, "symmetry": "Bg", "relative_intensity": null, "raman_active": true, "kinetic_energy": "O 62%, As 22%"}, {"frequency_cm-1": 148, "symmetry": "Bu (⊥ b)", "relative_intensity": 3, "raman_active": false, "kinetic_energy": "Ca 38%, O 22%, Cu 22%"}, {"frequency_cm-1": 160, "symmetry": "Au (∥ b)", "relative_intensity": 0, "raman_active": false, "kinetic_energy": "As 37%, O 29%, Ca 22%"}, {"frequency_cm-1": 161, "symmetry": "Ag", "relative_intensity": null, "raman_active": true, "kinetic_energy": "O 30%, As 28%, Cu 23%"}, {"frequency_cm-1": 165, "symmetry": "Bg", "relative_intensity": null, "raman_active": true, "kinetic_energy": "O 40%, As 37%"}, {"frequency_cm-1": 167, "symmetry": "Ag", "relative_intensity": null, "raman_active": true, "kinetic_energy": "O 53%, As 26%"}, {"frequency_cm-1": 168, "symmetry": "Au (∥ b)", "relative_intensity": 0, "raman_active": false, "kinetic_energy": "O 46%, Ca 33%, As 17%"}, {"frequency_cm-1": 168, "symmetry": "Bu (⊥ b)", "relative_intensity": 5, "raman_active": false, "kinetic_energy": "O 60%, Cu 17%", "motion": "bends As₂O₇ groups"}, {"frequency_cm-1": 175, "symmetry": "Bu (⊥ b)", "relative_intensity": 0, "raman_active": false, "kinetic_energy": "O 62%, As 27%", "motion": "turns As₂O₇ groups"}, {"frequency_cm-1": 178, "symmetry": "Ag", "relative_intensity": null, "raman_active": true, "kinetic_energy": "O 37%, As 31%, Cu 16%"}, {"frequency_cm-1": 180, "symmetry": "Au (∥ b)", "relative_intensity": 1, "raman_active": false, "kinetic_energy": "O 65%, As 16%, Ca 16%"}, {"frequency_cm-1": 188, "symmetry": "Bg", "relative_intensity": null, "raman_active": true, "kinetic_energy": "As 41%, O 35%, Ca 23%"}, {"frequency_cm-1": 188, "symmetry": "Ag", "relative_intensity": null, "raman_active": true, "kinetic_energy": "O 58%, Cu 16%"}, {"frequency_cm-1": 190, "symmetry": "Bu (⊥ b)", "relative_intensity": 8, "raman_active": false, "kinetic_energy": "O 49%, Ca 29%, As 19%"}, {"frequency_cm-1": 194, "symmetry": "Bg", "relative_intensity": null, "raman_active": true, "kinetic_energy": "O 66%"}, {"frequency_cm-1": 196, "symmetry": "Au (∥ b)", "relative_intensity": 0, "raman_active": false, "kinetic_energy": "O 52%, As 26%, Ca 22%", "motion": "bends As₂O₇ groups"}, {"frequency_cm-1": 200, "symmetry": "Au (∥ b)", "relative_intensity": 2, "raman_active": false, "kinetic_energy": "O 62%, Ca 19%"}, {"frequency_cm-1": 200, "symmetry": "Bu (⊥ b)", "relative_intensity": 3, "raman_active": false, "kinetic_energy": "Ca 40%, As 31%, O 21%"}, {"frequency_cm-1": 206, "symmetry": "Bg", "relative_intensity": null, "raman_active": true, "kinetic_energy": "O 48%, Ca 34%"}, {"frequency_cm-1": 209, "symmetry": "Au (∥ b)", "relative_intensity": 0, "raman_active": false, "kinetic_energy": "O 52%, Cu 33%"}, {"frequency_cm-1": 213, "symmetry": "Ag", "relative_intensity": null, "raman_active": true, "kinetic_energy": "O 35%, Ca 34%, As 18%"}, {"frequency_cm-1": 218, "symmetry": "Ag", "relative_intensity": null, "raman_active": true, "kinetic_energy": "O 55%, Ca 28%"}, {"frequency_cm-1": 222, "symmetry": "Bg", "relative_intensity": null, "raman_active": true, "kinetic_energy": "O 51%, Cu 24%, Ca 19%"}, {"frequency_cm-1": 224, "symmetry": "Au (∥ b)", "relative_intensity": 10, "raman_active": false, "kinetic_energy": "O 51%, Ca 35%"}, {"frequency_cm-1": 229, "symmetry": "Bu (⊥ b)", "relative_intensity": 7, "raman_active": false, "kinetic_energy": "O 53%, Cu 26%, As 18%"}, {"frequency_cm-1": 232, "symmetry": "Bg", "relative_intensity": null, "raman_active": true, "kinetic_energy": "O 46%, Ca 27%, As 21%"}, {"frequency_cm-1": 243, "symmetry": "Ag", "relative_intensity": null, "raman_active": true, "kinetic_energy": "O 48%, Cu 20%, As 17%"}, {"frequency_cm-1": 250, "symmetry": "Bu (⊥ b)", "relative_intensity": 5, "raman_active": false, "kinetic_energy": "O 56%, As 20%, Cu 16%", "motion": "bends As₂O₇ groups"}, {"frequency_cm-1": 251, "symmetry": "Au (∥ b)", "relative_intensity": 0, "raman_active": false, "kinetic_energy": "O 68%", "motion": "bends As₂O₇ groups"}, {"frequency_cm-1": 251, "symmetry": "Bg", "relative_intensity": null, "raman_active": true, "kinetic_energy": "O 44%, Ca 41%"}, {"frequency_cm-1": 251, "symmetry": "Ag", "relative_intensity": null, "raman_active": true, "kinetic_energy": "O 49%, Ca 31%"}, {"frequency_cm-1": 259, "symmetry": "Bg", "relative_intensity": null, "raman_active": true, "kinetic_energy": "O 58%, Cu 17%", "motion": "bends As₂O₇ groups"}, {"frequency_cm-1": 262, "symmetry": "Au (∥ b)", "relative_intensity": 0, "raman_active": false, "kinetic_energy": "O 60%, As 19%, Cu 18%"}, {"frequency_cm-1": 264, "symmetry": "Bu (⊥ b)", "relative_intensity": 0, "raman_active": false, "kinetic_energy": "O 58%, As 26%", "motion": "bends As₂O₇ groups"}, {"frequency_cm-1": 266, "symmetry": "Ag", "relative_intensity": null, "raman_active": true, "kinetic_energy": "O 74%", "motion": "bends As₂O₇ groups"}, {"frequency_cm-1": 271, "symmetry": "Bu (⊥ b)", "relative_intensity": 6, "raman_active": false, "kinetic_energy": "Ca 44%, O 34%"}, {"frequency_cm-1": 281, "symmetry": "Bg", "relative_intensity": null, "raman_active": true, "kinetic_energy": "O 80%", "motion": "bends As₂O₇ groups"}, {"frequency_cm-1": 284, "symmetry": "Ag", "relative_intensity": null, "raman_active": true, "kinetic_energy": "O 55%, As 22%"}, {"frequency_cm-1": 294, "symmetry": "Au (∥ b)", "relative_intensity": 0, "raman_active": false, "kinetic_energy": "O 59%, As 20%", "motion": "bends As₂O₇ groups"}, {"frequency_cm-1": 294, "symmetry": "Bu (⊥ b)", "relative_intensity": 19, "raman_active": false, "kinetic_energy": "O 66%, Cu 19%", "motion": "bends As₂O₇ groups"}, {"frequency_cm-1": 300, "symmetry": "Ag", "relative_intensity": null, "raman_active": true, "kinetic_energy": "O 66%, As 21%", "motion": "bends As₂O₇ groups"}, {"frequency_cm-1": 304, "symmetry": "Au (∥ b)", "relative_intensity": 0, "raman_active": false, "kinetic_energy": "O 63%, As 21%", "motion": "bends As₂O₇ groups"}, {"frequency_cm-1": 304, "symmetry": "Bu (⊥ b)", "relative_intensity": 1, "raman_active": false, "kinetic_energy": "O 80%", "motion": "bends As₂O₇ groups"}, {"frequency_cm-1": 308, "symmetry": "Bg", "relative_intensity": null, "raman_active": true, "kinetic_energy": "O 73%", "motion": "bends As₂O₇ groups"}, {"frequency_cm-1": 314, "symmetry": "Au (∥ b)", "relative_intensity": 5, "raman_active": false, "kinetic_energy": "O 60%, As 23%", "motion": "bends As₂O₇ groups"}, {"frequency_cm-1": 316, "symmetry": "Ag", "relative_intensity": null, "raman_active": true, "kinetic_energy": "O 72%", "motion": "bends As₂O₇ groups"}, {"frequency_cm-1": 323, "symmetry": "Bg", "relative_intensity": null, "raman_active": true, "kinetic_energy": "O 59%, As 27%", "motion": "bends As₂O₇ groups"}, {"frequency_cm-1": 325, "symmetry": "Bu (⊥ b)", "relative_intensity": 2, "raman_active": false, "kinetic_energy": "O 71%", "motion": "bends As₂O₇ groups"}, {"frequency_cm-1": 329, "symmetry": "Bu (⊥ b)", "relative_intensity": 12, "raman_active": false, "kinetic_energy": "O 70%, As 27%", "motion": "bends As₂O₇ groups"}, {"frequency_cm-1": 339, "symmetry": "Ag", "relative_intensity": null, "raman_active": true, "kinetic_energy": "O 81%", "motion": "bends As₂O₇ groups"}, {"frequency_cm-1": 346, "symmetry": "Bg", "relative_intensity": null, "raman_active": true, "kinetic_energy": "O 82%, As 15%", "motion": "bends As₂O₇ groups"}, {"frequency_cm-1": 348, "symmetry": "Bu (⊥ b)", "relative_intensity": 6, "raman_active": false, "kinetic_energy": "O 82%", "motion": "bends As₂O₇ groups"}, {"frequency_cm-1": 348, "symmetry": "Au (∥ b)", "relative_intensity": 7, "raman_active": false, "kinetic_energy": "O 80%", "motion": "bends As₂O₇ groups"}, {"frequency_cm-1": 356, "symmetry": "Au (∥ b)", "relative_intensity": 7, "raman_active": false, "kinetic_energy": "O 76%", "motion": "bends As₂O₇ groups"}, {"frequency_cm-1": 361, "symmetry": "Ag", "relative_intensity": null, "raman_active": true, "kinetic_energy": "O 71%, As 23%", "motion": "bends As₂O₇ groups"}, {"frequency_cm-1": 362, "symmetry": "Bg", "relative_intensity": null, "raman_active": true, "kinetic_energy": "O 64%, As 25%", "motion": "bends As₂O₇ groups"}, {"frequency_cm-1": 387, "symmetry": "Ag", "relative_intensity": null, "raman_active": true, "kinetic_energy": "O 83%", "motion": "bends As₂O₇ groups"}, {"frequency_cm-1": 388, "symmetry": "Au (∥ b)", "relative_intensity": 7, "raman_active": false, "kinetic_energy": "O 72%, As 23%", "motion": "bends As₂O₇ groups"}, {"frequency_cm-1": 391, "symmetry": "Bu (⊥ b)", "relative_intensity": 6, "raman_active": false, "kinetic_energy": "O 83%", "motion": "bends As₂O₇ groups"}, {"frequency_cm-1": 393, "symmetry": "Bu (⊥ b)", "relative_intensity": 22, "raman_active": false, "kinetic_energy": "O 73%, As 24%", "motion": "bends As₂O₇ groups"}, {"frequency_cm-1": 403, "symmetry": "Au (∥ b)", "relative_intensity": 0, "raman_active": false, "kinetic_energy": "O 85%", "motion": "bends As₂O₇ groups"}, {"frequency_cm-1": 405, "symmetry": "Ag", "relative_intensity": null, "raman_active": true, "kinetic_energy": "O 71%, As 27%", "motion": "bends As₂O₇ groups"}, {"frequency_cm-1": 406, "symmetry": "Bg", "relative_intensity": null, "raman_active": true, "kinetic_energy": "O 86%", "motion": "bends As₂O₇ groups"}, {"frequency_cm-1": 408, "symmetry": "Bg", "relative_intensity": null, "raman_active": true, "kinetic_energy": "O 80%", "motion": "bends As₂O₇ groups"}, {"frequency_cm-1": 441, "symmetry": "Bg", "relative_intensity": null, "raman_active": true, "kinetic_energy": "O 83%", "motion": "bends As₂O₇ groups"}, {"frequency_cm-1": 447, "symmetry": "Ag", "relative_intensity": null, "raman_active": true, "kinetic_energy": "O 87%", "motion": "bends As₂O₇ groups"}, {"frequency_cm-1": 455, "symmetry": "Ag", "relative_intensity": null, "raman_active": true, "kinetic_energy": "O 80%", "motion": "bends As₂O₇ groups"}, {"frequency_cm-1": 456, "symmetry": "Au (∥ b)", "relative_intensity": 4, "raman_active": false, "kinetic_energy": "O 82%", "motion": "bends As₂O₇ groups"}, {"frequency_cm-1": 461, "symmetry": "Bu (⊥ b)", "relative_intensity": 9, "raman_active": false, "kinetic_energy": "O 87%", "motion": "bends As₂O₇ groups"}, {"frequency_cm-1": 462, "symmetry": "Bg", "relative_intensity": null, "raman_active": true, "kinetic_energy": "O 88%", "motion": "bends As₂O₇ groups"}, {"frequency_cm-1": 463, "symmetry": "Bu (⊥ b)", "relative_intensity": 2, "raman_active": false, "kinetic_energy": "O 86%", "motion": "bends As₂O₇ groups"}, {"frequency_cm-1": 463, "symmetry": "Au (∥ b)", "relative_intensity": 1, "raman_active": false, "kinetic_energy": "O 82%", "motion": "bends As₂O₇ groups"}, {"frequency_cm-1": 468, "symmetry": "Ag", "relative_intensity": null, "raman_active": true, "kinetic_energy": "O 83%", "motion": "bends As₂O₇ groups"}, {"frequency_cm-1": 469, "symmetry": "Bu (⊥ b)", "relative_intensity": 7, "raman_active": false, "kinetic_energy": "O 85%", "motion": "bends As₂O₇ groups"}, {"frequency_cm-1": 481, "symmetry": "Au (∥ b)", "relative_intensity": 5, "raman_active": false, "kinetic_energy": "O 85%", "motion": "bends As₂O₇ groups"}, {"frequency_cm-1": 499, "symmetry": "Bg", "relative_intensity": null, "raman_active": true, "kinetic_energy": "O 82%", "motion": "bends As₂O₇ groups"}, {"frequency_cm-1": 546, "symmetry": "Au (∥ b)", "relative_intensity": 12, "raman_active": false, "kinetic_energy": "O 72%, As 26%", "motion": "stretches As–O symmetrically"}, {"frequency_cm-1": 551, "symmetry": "Ag", "relative_intensity": null, "raman_active": true, "kinetic_energy": "O 73%, As 26%", "motion": "stretches As–O symmetrically"}, {"frequency_cm-1": 560, "symmetry": "Bg", "relative_intensity": null, "raman_active": true, "kinetic_energy": "O 74%, As 25%", "motion": "stretches As–O symmetrically"}, {"frequency_cm-1": 561, "symmetry": "Bu (⊥ b)", "relative_intensity": 6, "raman_active": false, "kinetic_energy": "O 68%, As 28%", "motion": "stretches As–O symmetrically"}, {"frequency_cm-1": 764, "symmetry": "Bu (⊥ b)", "relative_intensity": 63, "raman_active": false, "kinetic_energy": "O 91%", "motion": "stretches As–O"}, {"frequency_cm-1": 774, "symmetry": "Bg", "relative_intensity": null, "raman_active": true, "kinetic_energy": "O 90%", "motion": "stretches As–O"}, {"frequency_cm-1": 774, "symmetry": "Ag", "relative_intensity": null, "raman_active": true, "kinetic_energy": "O 91%", "motion": "stretches As–O"}, {"frequency_cm-1": 776, "symmetry": "Au (∥ b)", "relative_intensity": 4, "raman_active": false, "kinetic_energy": "O 88%", "motion": "stretches As–O"}, {"frequency_cm-1": 810, "symmetry": "Ag", "relative_intensity": null, "raman_active": true, "kinetic_energy": "O 82%, As 18%", "motion": "stretches As–O antisymmetrically"}, {"frequency_cm-1": 816, "symmetry": "Au (∥ b)", "relative_intensity": 20, "raman_active": false, "kinetic_energy": "O 83%, As 17%", "motion": "stretches As–O antisymmetrically"}, {"frequency_cm-1": 825, "symmetry": "Bu (⊥ b)", "relative_intensity": 100, "raman_active": false, "kinetic_energy": "O 81%, As 19%", "motion": "stretches As–O antisymmetrically"}, {"frequency_cm-1": 830, "symmetry": "Bg", "relative_intensity": null, "raman_active": true, "kinetic_energy": "O 81%, As 19%", "motion": "stretches As–O antisymmetrically"}, {"frequency_cm-1": 842, "symmetry": "Bg", "relative_intensity": null, "raman_active": true, "kinetic_energy": "O 86%", "motion": "stretches As–O"}, {"frequency_cm-1": 843, "symmetry": "Ag", "relative_intensity": null, "raman_active": true, "kinetic_energy": "O 86%", "motion": "stretches As–O"}, {"frequency_cm-1": 846, "symmetry": "Au (∥ b)", "relative_intensity": 17, "raman_active": false, "kinetic_energy": "O 83%, As 16%", "motion": "stretches As–O antisymmetrically"}, {"frequency_cm-1": 849, "symmetry": "Bu (⊥ b)", "relative_intensity": 8, "raman_active": false, "kinetic_energy": "O 84%, As 16%", "motion": "stretches As–O"}, {"frequency_cm-1": 852, "symmetry": "Au (∥ b)", "relative_intensity": 31, "raman_active": false, "kinetic_energy": "O 83%, As 16%", "motion": "stretches As–O antisymmetrically"}, {"frequency_cm-1": 852, "symmetry": "Bu (⊥ b)", "relative_intensity": 2, "raman_active": false, "kinetic_energy": "O 97%", "motion": "stretches As–O"}, {"frequency_cm-1": 858, "symmetry": "Ag", "relative_intensity": null, "raman_active": true, "kinetic_energy": "O 90%", "motion": "stretches As–O"}, {"frequency_cm-1": 859, "symmetry": "Bg", "relative_intensity": null, "raman_active": true, "kinetic_energy": "O 98%", "motion": "stretches As–O"}, {"frequency_cm-1": 861, "symmetry": "Ag", "relative_intensity": null, "raman_active": true, "kinetic_energy": "O 88%", "motion": "stretches As–O"}, {"frequency_cm-1": 865, "symmetry": "Au (∥ b)", "relative_intensity": 12, "raman_active": false, "kinetic_energy": "O 93%", "motion": "stretches As–O"}, {"frequency_cm-1": 866, "symmetry": "Bu (⊥ b)", "relative_intensity": 4, "raman_active": false, "kinetic_energy": "O 86%", "motion": "stretches As–O"}, {"frequency_cm-1": 873, "symmetry": "Bu (⊥ b)", "relative_intensity": 2, "raman_active": false, "kinetic_energy": "O 85%, As 15%", "motion": "stretches As–O antisymmetrically"}, {"frequency_cm-1": 879, "symmetry": "Ag", "relative_intensity": null, "raman_active": true, "kinetic_energy": "O 85%, As 15%", "motion": "stretches As–O antisymmetrically"}, {"frequency_cm-1": 883, "symmetry": "Bg", "relative_intensity": null, "raman_active": true, "kinetic_energy": "O 80%, As 20%", "motion": "stretches As–O antisymmetrically"}, {"frequency_cm-1": 890, "symmetry": "Au (∥ b)", "relative_intensity": 8, "raman_active": false, "kinetic_energy": "O 89%", "motion": "stretches As–O"}, {"frequency_cm-1": 891, "symmetry": "Bg", "relative_intensity": null, "raman_active": true, "kinetic_energy": "O 91%", "motion": "stretches As–O"}, {"frequency_cm-1": 909, "symmetry": "Au (∥ b)", "relative_intensity": 1, "raman_active": false, "kinetic_energy": "O 84%, As 15%", "motion": "stretches As–O antisymmetrically"}, {"frequency_cm-1": 910, "symmetry": "Ag", "relative_intensity": null, "raman_active": true, "kinetic_energy": "O 88%", "motion": "stretches As–O"}, {"frequency_cm-1": 914, "symmetry": "Bu (⊥ b)", "relative_intensity": 5, "raman_active": false, "kinetic_energy": "O 85%, As 15%", "motion": "stretches As–O"}, {"frequency_cm-1": 938, "symmetry": "Bg", "relative_intensity": null, "raman_active": true, "kinetic_energy": "O 81%, As 19%", "motion": "stretches As–O antisymmetrically"}]}, "structure": {"cell": {"a": 7.224, "b": 8.934, "c": 9.268, "beta": 109.42}, "sites": [["Ca", "4e", 0.2487, 0.0659, 0.4428], ["Cu", "4e", 0.2158, 0.0516, 0.8186], ["As", "4e", 0.0221, 0.6992, 0.4554], ["As", "4e", 0.4193, 0.7389, 0.7353], ["O", "4e", 0.0048, 0.5886, 0.3052], ["O", "4e", 0.0103, 0.6196, 0.915], ["O", "4e", 0.1532, 0.1781, 0.9645], ["O", "4e", 0.249, 0.6406, 0.5827], ["O", "4e", 0.3487, 0.5809, 0.2166], ["O", "4e", 0.3672, 0.2294, 0.7995], ["O", "4e", 0.4259, 0.644, 0.8916]], "relaxed_in": "r²SCAN", "starting_structure": "a measured one from the Crystallography Open Database"}, "ground_state": {"method": "r²SCAN", "program": "dft", "energy_above_hull_meV_per_atom": 18, "magnetic_order": "antiferromagnetic"}, "notes_on_the_results": {"notes": ["The Born charges, as means over directions and each element's atoms, are 2.60 for Ca, 2.14 for Cu, 3.70 for As and −1.73 for O. A line's dipole needn't follow from the mean Born charges, since their principal values run from 1.41 to 2.56 for Cu and from −3.37 to −1.00 for O.", "The remaining notes are on the crystal's structure and ground state.", "Without a U, the gap in r²SCAN of a compound with moments on an open d shell can be several times too narrow."]}, "run_times": {"this_property": ["r²SCAN finite-difference Γ-point phonons with their ground state (44 atoms, 24 k-points, spin-polarised): 37 min on 16 vCPUs (AMD EPYC).", "r²SCAN single point with Berry-phase polarisation, 67 runs (44 atoms, 4×4×4 k-mesh, spin-polarised): 46 s to 3.5 min each on 16 vCPUs, summing to 1.8 h.", "HSE06 single point (44 atoms, 12 k-points, spin-polarised): 3.5 min on 16 vCPUs (Intel Xeon).", "HSE06 DFPT permittivity and Born charges with their ground state (44 atoms, 12 k-points, further k-points of its own for the field's response, spin-polarised): 32 min on 32 vCPUs (Intel Xeon).", "Together these used 56 vCPU-hours."]}}